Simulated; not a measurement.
{"formula": "Sc3AgAu2", "space_group": "P4/mmm", "property": "optical response and colour of a metal", "method": {"name": "r²SCAN", "program": "dft", "known_error": "In our tests on 21 metals, its reflectance near 633 nm missed the measured one by 4 percentage points in the median, but by 19 to 28 in copper, TiN and AuAl₂, and in an earlier test by 38 in VN."}, "notes": ["The spectrum is that of independent particles, without local fields or spin–orbit coupling. The free electrons' damping isn't calculated, but taken as 0.1 eV. The transitions between bands are smeared by 0.1 eV, and their lifetimes, which would smooth peaks and dips, are left out.", "A reflectance is a flat surface's at normal incidence, and the colour is that of its mirror reflection in daylight. They and ε are means over polarisations. The film is free-standing and has that mean ε, and the sunlight is AM1.5G. The sphere is far smaller than the wavelength, and a value for a range is a mean over photon energy. The dip is the lowest clear local minimum from 390 to 750 nm, and its place is only rough.", "r²SCAN puts the filled d bands of Au too high, so any transitions from them begin too low, in a true metal by some tenths of an eV.", "The lowest plasmon is taken as the first energy at which ε₁ rises through zero with an ε₂ under 2, or under 5 if that zero is sharp. The strongest peak of energy loss can lie far higher. Over 8 eV ε₁ often grazes zero, so the plasmon can be many eV wide, and another zero could have counted. Its energy hasn't been tested against measurement."], "structure": {"cell": {"a": 3.401, "c": 10.134}, "sites": [["Sc", "1a", 0, 0, 0], ["Sc", "2g", 0, 0, 0.3295], ["Ag", "1d", 0.5, 0.5, 0.5], ["Au", "2h", 0.5, 0.5, 0.1668]], "relaxed_in": "r²SCAN", "starting_structure": "a calculated one from the Alexandria database"}, "values": {"unscreened_plasma_energy_of_free_electrons_eV": 5.38, "least_unscreened_plasma_energy_over_polarisations_eV": 4.94, "polarisation_of_plasmon_and_onset": "across c", "lowest_plasmon_eV": 11.68, "interband_onset_eV": null, "reflectance_percent": {"450 nm": 31, "550 nm": 29, "633 nm": 48, "650 nm": 51}, "permittivity_at_633_nm": {"ε1": -3.0, "ε2": 5.6}, "dip_in_reflectance": {"wavelength_nm": 520, "reflectance_percent": 25}, "interband_ε2": {"0.5 eV": 64, "0.75 eV": 23, "1 eV": 9.3, "1.25 eV": 5.9, "1.5 eV": 6.3, "2 eV": 5.1, "3 eV": 7.7, "5 eV": 6.6}, "plasmonic_quality_−ε1/ε2_at_633_nm": 0.53, "colour_CIELAB": {"L*": 64, "a*": 17, "b*": 2, "C*": 17}, "sunlight_absorbed_by_an_opaque_piece_percent": 41, "daylight_through_a_10_nm_film_percent": 59, "width_of_hyperbolic_range_eV": 0.0, "absorption_of_a_small_sphere_in_water_um2_per_um3": {"400 to 700 nm": 27, "700 to 1350 nm": 9.7}, "mean_interband_ε2_from_800_to_2500_nm": 17}, "ground_state": {"method": "r²SCAN", "program": "dft", "energy_above_hull_meV_per_atom": 16, "magnetic_order": "none"}, "notes_on_the_results": {"notes": ["The free electrons' plasma energy is 5.38 eV (5.6 across c and 4.9 along c). The plasmon is given for light polarised across c, where the crystal conducts best. That polarisation's ε₁ first rises through zero at 2.21 eV, but with an ε₂ of 4.9 that is too damped to count as a plasmon. With such a loss a zero counts only if its width is under a fifth of its energy, and this one's width is 0.89 eV. The lowest zero that is sharp, or has little loss, is the plasmon at 11.68 eV.", "Up to 8 eV, the mean ε₂ of the transitions between bands has a local peak of 14 at 5.7 eV. For light polarised across c, the ε₂ of the transitions between bands is already over 1 at 0.3 eV, the lowest energy that is looked at, so no onset is given. A clear window, in which it stays under 1 just above the plasmon, is looked for only where the plasmon lies under 5 eV.", "Between 0.5 and 5 eV, a small sphere of it in water absorbs with its most prominent peak at 2.02 eV, where its cross-section for each volume is 38 μm² per μm³ and ε is −2.3 + 5.3i. The sphere's plasmon needs ε₁ near −3.5 and a small ε₂.", "From 5.75 eV to 5.81 eV, ε₁ is negative for one polarisation and positive for another. But to count as hyperbolic it has to be larger in size than ε₂ in both, and no such range is 0.05 eV wide. Within that stretch it comes nearest at 5.78 eV, where ε is −0.65 + 13i across c and 0.57 + 14i along c."]}, "run_times": {"this_property": ["r²SCAN single point with independent-particle optics (6 atoms, 486 k-points, 98 bands, k·p interpolation between the k-points): 54 s on 4 vCPUs (AMD EPYC)."]}}